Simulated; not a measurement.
{"material": "amorphous La₀.₉Al₀.₁O₁.₅ on GaN", "family": "amorphous insulators on GaN and silicon carbide", "design": {"channel": "GaN", "host": "La", "guest": "Al", "share": 0.1, "nitrogen": 0}, "what": "one cell of amorphous La₀.₉Al₀.₁O₁.₅", "formula": "Al4La34O57", "method": "Quenched from the melt with the learned potential PET-MAD, which also gave the vibrations, and relaxed with its cell in r²SCAN (our DFT code). The gap with vibrations is from one snapshot, so its difference from the gap at rest is noisy. A gap is at Γ. It passes over one filled level for every 20 anions, and up to as many empty ones that are spread over fewer than ten atoms. The optical permittivity is from r²SCAN in VASP.", "check_against_measurements": {"summary": "Barriers for holes were compared with 18 photoemission values from three groups, mostly of simple oxides on GaN. A change of insulator within one group's values was 0.63 eV off, against 1.03 eV for predicting no change, but among the metal oxides alone it was hardly better than predicting no change. Barriers for electrons failed the same check (1.6 eV off, no better than no change), and oxynitrides, the interface's own dipole and the other properties are unchecked.", "properties": {"barrier for holes": {"bar": "missed, with an error in a change of 0.63 eV, where 0.5 was allowed and predicting no change gives 1.03", "least_change_taken_as_resolved": "0.65 eV"}}, "failed": {"barrier for electrons": "an error in a change of 1.63 eV, against a bar of 0.50 and 1.60 for predicting no change"}}, "known_limit": "Against 12 measured cases on GaN and SiC, ten of this method's conduction edges were within about 0.8 eV, as often high as low. MgO's was about 3 eV too low, and that of an oxide of Al and Ti 1.5 eV too high. So a change in the barrier for electrons between insulators was no better than predicting none.", "caveats": ["By our own rule, a cell is partly crystallised if its cations' strongest Bragg peak is over half a perfect crystal's. Glassy ones have 0.15 to 0.4 of it, and some lie between.", "The hybrid's gaps of these glasses can miss those of real films by about 2 eV either way. Silica's is 9.9 eV against a measured 8.9 (Afanas'ev and Stesmans, 2000), and MgO's barriers on GaN are 2.3 eV for holes and 0.1 for electrons, against a measured 1.2 and 2.8 (Supardan and colleagues, 2019)."], "quench_ps": 13.8, "partly_crystallised": true, "density_g_cm3": 6.033, "optical_permittivity_zz": 4.191, "gap_ev": {"r2scan": 4.083, "hse06": 5.095, "dielectric_dependent_pbe0": 5.735, "dielectric_dependent_pbe0_with_vibrations": 5.387}, "cations": {"Al": {"anions_around": 4.0, "median_bond_angstrom": 1.762}, "La": {"anions_around": 6.529, "median_bond_angstrom": 2.472}}, "largest_force_left_ev_angstrom": 0.035, "structure_from_learned_potential": {"lattice_angstrom": [[11.609, 0.0, 0.0], [0.0, 11.609, 0.0], [0.0, 0.0, 11.609]], "sites_fractional": [["O", 0.2657, 0.0627, 0.5371], ["La", 0.1663, 0.4399, 0.7377], ["La", 0.6936, 0.7112, 0.4114], ["O", 0.9278, 0.114, 0.6464], ["La", 0.7034, 0.6185, 0.0556], ["La", 0.9206, 0.5353, 0.2616], ["O", 0.151, 0.2774, 0.6054], ["O", 0.855, 0.5306, 0.9124], ["O", 0.283, 0.9008, 0.2656], ["O", 0.1296, 0.8507, 0.0676], ["La", 0.466, 0.7898, 0.9143], ["O", 0.4538, 0.413, 0.44], ["La", 0.9908, 0.6066, 0.562], ["O", 0.2964, 0.434, 0.1651], ["La", 0.4387, 0.958, 0.5886], ["La", 0.9592, 0.8262, 0.2463], ["La", 0.685, 0.008, 0.3956], ["O", 0.7883, 0.2943, 0.8663], ["La", 0.6285, 0.3201, 0.4653], ["O", 0.7955, 0.1839, 0.3483], ["La", 0.1631, 0.0639, 0.3459], ["Al", 0.4479, 0.2887, 0.7588], ["O", 0.5738, 0.008, 0.2159], ["O", 0.8905, 0.6857, 0.3998], ["O", 0.094, 0.7769, 0.5754], ["O", 0.7778, 0.412, 0.3663], ["O", 0.5088, 0.1723, 0.6841], ["O", 0.5567, 0.4751, 0.0544], ["La", 0.6334, 0.2927, 0.0167], ["O", 0.0791, 0.2074, 0.9142], ["La", 0.1915, 0.6044, 0.0716], ["O", 0.3813, 0.926, 0.0438], ["O", 0.3884, 0.6633, 0.7743], ["O", 0.5573, 0.9122, 0.7652], ["O", 0.7506, 0.8947, 0.5577], ["O", 0.3424, 0.7892, 0.5671], ["O", 0.0594, 0.4258, 0.1361], ["O", 0.749, 0.3007, 0.623], ["La", 0.4388, 0.5137, 0.8983], ["La", 0.1632, 0.1048, 0.7257], ["La", 0.7557, 0.4663, 0.7549], ["Al", 0.7569, 0.3209, 0.2425], ["O", 0.4419, 0.2124, 0.0439], ["O", 0.6111, 0.8116, 0.0524], ["O", 0.0685, 0.9333, 0.7834], ["La", 0.414, 0.5858, 0.568], ["O", 0.2036, 0.5698, 0.5962], ["La", 0.2196, 0.7516, 0.4064], ["La", 0.7376, 0.1456, 0.7492], ["O", 0.8322, 0.2254, 0.1357], ["O", 0.0168, 0.4535, 0.4268], ["O", 0.6295, 0.6084, 0.5854], ["O", 0.1195, 0.6451, 0.8671], ["O", 0.8665, 0.9103, 0.9493], ["O", 0.6245, 0.6389, 0.8631], ["La", 0.9326, 0.3596, 0.9931], ["La", 0.2449, 0.2752, 0.0232], ["O", 0.6038, 0.299, 0.2387], ["O", 0.9544, 0.442, 0.6774], ["O", 0.7657, 0.8696, 0.2749], ["Al", 0.91, 0.1537, 0.2477], ["O", 0.8963, 0.6832, 0.1107], ["O", 0.3833, 0.6614, 0.0556], ["O", 0.2845, 0.2307, 0.3379], ["La", 0.4523, 0.156, 0.2375], ["La", 0.9439, 0.2893, 0.5313], ["La", 0.4686, 0.499, 0.2413], ["O", 0.3795, 0.402, 0.684], ["La", 0.448, 0.0637, 0.8927], ["O", 0.0296, 0.217, 0.3182], ["O", 0.2048, 0.0784, 0.1201], ["O", 0.5582, 0.3572, 0.8351], ["La", 0.0325, 0.0153, 0.9848], ["O", 0.6111, 0.6467, 0.2442], ["La", 0.9497, 0.914, 0.5972], ["O", 0.3186, 0.9623, 0.7675], ["La", 0.7272, 0.9693, 0.0784], ["O", 0.2471, 0.4477, 0.9253], ["O", 0.3267, 0.2194, 0.8277], ["O", 0.3799, 0.6449, 0.3598], ["O", 0.6456, 0.1003, 0.9325], ["La", 0.1643, 0.3928, 0.3086], ["La", 0.4831, 0.8165, 0.2236], ["La", 0.9453, 0.7208, 0.9029], ["La", 0.2149, 0.7781, 0.7332], ["O", 0.1142, 0.6432, 0.2651], ["Al", 0.2496, 0.9317, 0.1176], ["O", 0.7867, 0.4342, 0.1346], ["O", 0.5463, 0.8588, 0.4179], ["O", 0.0313, 0.9329, 0.4069], ["O", 0.9423, 0.0239, 0.1774], ["La", 0.6809, 0.7647, 0.7066], ["O", 0.5214, 0.1426, 0.4357], ["La", 0.3456, 0.2522, 0.526], ["O", 0.8752, 0.7186, 0.7086]]}, "structure_after_r2scan": {"lattice_angstrom": [[12.17, 0.129, 0.235], [0.129, 11.47, -0.062], [0.235, -0.062, 11.33]], "sites_fractional": [["O", 0.271, 0.0732, 0.5568], ["La", 0.2094, 0.4731, 0.7395], ["La", 0.7091, 0.6676, 0.3963], ["O", 0.0224, 0.1193, 0.5709], ["La", 0.7094, 0.6163, 0.0448], ["La", 0.9571, 0.5139, 0.244], ["O", 0.1842, 0.3122, 0.6198], ["O", 0.8421, 0.5319, 0.8926], ["O", 0.2866, 0.9423, 0.2781], ["O", 0.1398, 0.8502, 0.0879], ["La", 0.4706, 0.7941, 0.899], ["O", 0.436, 0.4259, 0.4264], ["La", 0.9915, 0.6007, 0.5592], ["O", 0.2829, 0.4507, 0.1785], ["La", 0.4343, 0.9639, 0.6066], ["La", 0.9553, 0.8202, 0.246], ["La", 0.6781, 0.9971, 0.4142], ["O", 0.7712, 0.278, 0.8664], ["La", 0.6196, 0.3412, 0.4613], ["O", 0.7975, 0.1443, 0.3718], ["La", 0.1406, 0.092, 0.3883], ["Al", 0.4325, 0.2819, 0.7704], ["O", 0.5677, 0.9813, 0.2381], ["O", 0.899, 0.6656, 0.3951], ["O", 0.0941, 0.7746, 0.583], ["O", 0.7936, 0.4037, 0.366], ["O", 0.4833, 0.1566, 0.6954], ["O", 0.5755, 0.4745, 0.0399], ["La", 0.6253, 0.2755, 0.0261], ["O", 0.0605, 0.2067, 0.9168], ["La", 0.2015, 0.6095, 0.0695], ["O", 0.3833, 0.9157, 0.0597], ["O", 0.3723, 0.6598, 0.7658], ["O", 0.5629, 0.92, 0.7657], ["O", 0.764, 0.9744, 0.6188], ["O", 0.3355, 0.8029, 0.5598], ["O", 0.0653, 0.4359, 0.0797], ["O", 0.7253, 0.2763, 0.612], ["La", 0.4581, 0.5157, 0.888], ["La", 0.1541, 0.1381, 0.7251], ["La", 0.7384, 0.4516, 0.7385], ["Al", 0.7557, 0.3461, 0.2303], ["O", 0.4302, 0.2238, 0.0781], ["O", 0.6113, 0.8045, 0.0463], ["O", 0.0696, 0.9518, 0.7797], ["La", 0.429, 0.6094, 0.5496], ["O", 0.2265, 0.5691, 0.5516], ["La", 0.2134, 0.7752, 0.4068], ["La", 0.681, 0.126, 0.7491], ["O", 0.8154, 0.2264, 0.1445], ["O", 0.0313, 0.4414, 0.4217], ["O", 0.6312, 0.5417, 0.5549], ["O", 0.1153, 0.6436, 0.8466], ["O", 0.8681, 0.8963, 0.95], ["O", 0.6158, 0.6467, 0.8373], ["La", 0.9189, 0.3519, 0.9699], ["La", 0.2227, 0.2953, 0.0463], ["O", 0.6128, 0.3245, 0.2457], ["O", 0.9067, 0.4424, 0.6465], ["O", 0.7652, 0.8527, 0.2956], ["Al", 0.891, 0.1428, 0.2482], ["O", 0.9058, 0.6764, 0.1068], ["O", 0.3968, 0.6572, 0.0568], ["O", 0.2777, 0.2366, 0.3446], ["La", 0.4278, 0.1207, 0.2528], ["La", 0.9166, 0.2869, 0.5016], ["La", 0.4654, 0.4908, 0.2194], ["O", 0.3983, 0.4063, 0.6888], ["La", 0.4169, 0.0735, 0.927], ["O", 0.006, 0.209, 0.3046], ["O", 0.2154, 0.0811, 0.0764], ["O", 0.545, 0.3254, 0.8465], ["La", 0.0333, 0.0102, 0.9861], ["O", 0.6073, 0.6332, 0.2385], ["La", 0.9614, 0.9257, 0.6022], ["O", 0.3327, 0.9429, 0.793], ["La", 0.7244, 0.9566, 0.0821], ["O", 0.2745, 0.4622, 0.93], ["O", 0.3122, 0.2287, 0.8437], ["O", 0.3785, 0.6593, 0.3422], ["O", 0.6183, 0.0819, 0.9551], ["La", 0.2149, 0.4551, 0.3745], ["La", 0.4776, 0.797, 0.2112], ["La", 0.9391, 0.7087, 0.8917], ["La", 0.2132, 0.7931, 0.7352], ["O", 0.1248, 0.6339, 0.2757], ["Al", 0.2494, 0.9405, 0.126], ["O", 0.8013, 0.4492, 0.1285], ["O", 0.5952, 0.813, 0.5062], ["O", 0.0494, 0.9145, 0.3969], ["O", 0.9189, 0.014, 0.1663], ["La", 0.6892, 0.7873, 0.6855], ["O", 0.5136, 0.1389, 0.4399], ["La", 0.3565, 0.2563, 0.5286], ["O", 0.8736, 0.733, 0.688]]}, "run_times": ["r²SCAN and HSE06 on the channel's crystal in our DFT code (4 atoms): 11 s on 16 vCPUs (Intel Xeon).", "melt, quench and vibrations of the glass with PET-MAD, 6 runs (95 atoms): 807 to 944 s each on 4 vCPUs (Intel Xeon).", "r²SCAN relaxation of the glass in our DFT code, 6 runs (95 atoms): 131 to 1,472 s each on 16 vCPUs (AMD EPYC, Intel Xeon).", "levels of the glass in our DFT code, once with HSE06 and twice with dielectric-dependent PBE0, 6 runs (95 atoms): 270 to 1,296 s each on 16 vCPUs (AMD EPYC, Intel Xeon).", "melt and quench of the insulator on the channel with PET-MAD, 10 runs (277 atoms): 631 to 1,499 s each on 16 vCPUs (AMD EPYC, Intel Xeon).", "r²SCAN relaxation of the stack in our DFT code, 10 runs (367 atoms): 389 to 1,281 s each on 16 vCPUs (AMD EPYC, Intel Xeon)."]}